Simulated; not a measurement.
{"formula": "Sc2IrAl3", "space_group": "R-3m", "property": "Bader charges", "method": {"name": "r²SCAN, with Bader's analysis of the density", "program": "our DFT code", "known_error": "In our tests on over 100 crystals, our DFT code's and VASP's mean charges of an element differed by 0.01 e in the median, and by about 0.3 e at most, in perchlorates, where our DFT code's match a calculation with all the electrons."}, "notes": ["A Bader charge is not an oxidation state: in a salt it's usually smaller, and in an alloy it also counts how the atoms share the space.", "Our own script averages the atoms' charges, and gives any maximum of the density on a bond between two like atoms of a non-metal or metalloid to those atoms.", "Electrons between the atoms, as in an electride, count as an atom's unless the density has a maximum there.", "The values leave out spin–orbit coupling."], "caution": "The crystal's structure or ground state is in some doubt; see the notes after the results.", "values": {"mean_charges_e": {"Sc": 1.48, "Ir": -4.27, "Al": 0.43}, "mean_basin_volumes_Å3": {"Sc": 11.8, "Ir": 36.0, "Al": 14.2}}, "structure": {"cell": {"a": 5.271, "c": 12.731}, "sites": [["Sc", "6c", 0, 0, 0.373], ["Ir", "3a", 0, 0, 0], ["Al", "9d", 0.5, 0, 0.5]], "relaxed_in": "r²SCAN", "starting_structure": "a calculated one from the Alexandria database"}, "ground_state": {"method": "r²SCAN", "program": "our DFT code", "energy_above_hull_meV_per_atom": 56, "magnetic_order": "none"}, "notes_on_the_results": {"notes": ["The remaining notes are on the crystal's structure and ground state.", "The crystal lies 56 meV per atom above another structure of this formula, one from OQMD in space group P6_3/mmc."]}, "run_times": {"this_property": ["Our DFT code, r²SCAN single point with Bader charges (6 atoms, 1,024 k-points): 44 s on 4 vCPUs (Intel Xeon)."]}}